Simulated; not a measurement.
{"formula": "La4Pd3Cu", "space_group": "Pmm2", "property": "Bader charges", "method": {"name": "r²SCAN, with Bader's analysis of the density", "program": "our DFT code", "known_error": "In our tests on over 100 crystals, our DFT code's and VASP's mean charges of an element differed by 0.01 e in the median, and by about 0.3 e at most, in perchlorates, where our DFT code's match a calculation with all the electrons."}, "notes": ["Sites are numbered by element in the order of the structure's list, and are given only where an element's atoms differ by 0.05 e or more.", "A Bader charge is not an oxidation state: in a salt it's usually smaller, and in an alloy it also counts how the atoms share the space.", "Our own script averages the atoms' charges, and gives any maximum of the density on a bond between two like atoms of a non-metal or metalloid to those atoms.", "Electrons between the atoms, as in an electride, count as an atom's unless the density has a maximum there."], "structure": {"cell": {"a": 3.972, "b": 4.632, "c": 11.125}, "sites": [["La", "1a", 0, 0, 0], ["La", "1b", 0, 0.5, 0.2701], ["La", "1c", 0.5, 0, 0.4998], ["La", "1d", 0.5, 0.5, 0.768], ["Pd", "1a", 0, 0, 0.7223], ["Pd", "1b", 0, 0.5, 0.5458], ["Pd", "1c", 0.5, 0, 0.2116], ["Cu", "1d", 0.5, 0.5, 0.0586]], "relaxed_in": "r²SCAN", "starting_structure": "a calculated one from the Alexandria database"}, "values": {"mean_charges_e": {"La": 1.33, "Pd": -1.42, "Cu": -1.08}, "charges_of_unlike_sites_e": {"La1": 1.29, "La2": 1.33, "La3": 1.37, "La4": 1.35, "Pd1": -1.4, "Pd2": -1.4, "Pd3": -1.46}, "mean_basin_volumes_Å3": {"La": 24.2, "Pd": 27.9, "Cu": 24.2}}, "ground_state": {"method": "r²SCAN", "program": "our DFT code", "energy_above_hull_meV_per_atom": 9, "magnetic_order": "none"}, "run_times": {"this_property": ["Our DFT code, r²SCAN single point with Bader charges (8 atoms, 432 k-points): 67 s on 4 vCPUs (AMD EPYC)."]}}